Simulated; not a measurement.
{"formula": "Cu2NiF6", "space_group": "C2/m", "property": "infrared spectrum", "method": {"name": "r²SCAN+U (U = 2.4 eV on Ni), from the harmonic vibrations at Γ and the Born charges, with those charges from Berry phases, and with the electronic permittivity in HSE06", "program": "dft", "known_error": "In our tests of r²SCAN on 200 measured infrared and Raman lines of 41 crystals, half of the frequencies were within 1.6% and nine in ten within 7%, soft ones worst, but no intensity was compared with a measurement; none of those tests was on a magnet."}, "notes": ["In our tests HSE06's electronic permittivity was 5% below the measured one in MnO, and 7 to 25% below PBEsol+U's in four oxides.", "By symmetry, the optical modes are 6Ag + 6Bg, seen in Raman spectra alone; and 5Au + 7Bu, seen in infrared spectra alone.", "Only a few kinds of bond are examined in naming a mode's motion, so it may also stretch others.", "The lines are at their harmonic, transverse frequencies. Stability away from Γ wasn't calculated. Intensities are areas, averaged over directions and for a mole of the formula as it's written. A relative one has the largest as 100, and is null where symmetry forbids the line. Brackets give the direction of the field that is absorbed. Only the main shares of the kinetic energy are given.", "The remaining notes are on the crystal's structure and ground state.", "r²SCAN+U can choose the wrong magnetic order, or give one to a crystal that really has none."], "caution": "The crystal's structure or ground state is in some doubt; see the notes after the results.", "values": {"infrared_active_lines": 12, "strongest_line_cm-1": 464, "its_intensity_km_per_mol": 454, "total_intensity_km_per_mol": 1892, "highest_polar_longitudinal_frequency_cm-1": 591, "lines": [{"frequency_cm-1": 110, "symmetry": "Bg", "relative_intensity": null, "raman_active": true, "kinetic_energy": "Cu 75%, F 25%"}, {"frequency_cm-1": 161, "symmetry": "Bg", "relative_intensity": null, "raman_active": true, "kinetic_energy": "Cu 67%, F 33%"}, {"frequency_cm-1": 172, "symmetry": "Bu (⊥ b)", "relative_intensity": 27, "raman_active": false, "kinetic_energy": "Cu 54%, Ni 24%, F 22%"}, {"frequency_cm-1": 181, "symmetry": "Bu (⊥ b)", "relative_intensity": 16, "raman_active": false, "kinetic_energy": "F 73%, Ni 26%"}, {"frequency_cm-1": 185, "symmetry": "Ag", "relative_intensity": null, "raman_active": true, "kinetic_energy": "F 90%"}, {"frequency_cm-1": 190, "symmetry": "Bg", "relative_intensity": null, "raman_active": true, "kinetic_energy": "F 79%, Cu 21%"}, {"frequency_cm-1": 209, "symmetry": "Bu (⊥ b)", "relative_intensity": 0, "raman_active": false, "kinetic_energy": "F 80%"}, {"frequency_cm-1": 229, "symmetry": "Bu (⊥ b)", "relative_intensity": 31, "raman_active": false, "kinetic_energy": "Ni 51%, F 36%", "motion": "stretches Ni–F"}, {"frequency_cm-1": 230, "symmetry": "Au (∥ b)", "relative_intensity": 0, "raman_active": false, "kinetic_energy": "Ni 42%, F 39%, Cu 20%"}, {"frequency_cm-1": 231, "symmetry": "Ag", "relative_intensity": null, "raman_active": true, "kinetic_energy": "F 60%, Cu 40%"}, {"frequency_cm-1": 232, "symmetry": "Au (∥ b)", "relative_intensity": 17, "raman_active": false, "kinetic_energy": "F 88%"}, {"frequency_cm-1": 264, "symmetry": "Ag", "relative_intensity": null, "raman_active": true, "kinetic_energy": "F 73%, Cu 27%"}, {"frequency_cm-1": 290, "symmetry": "Bg", "relative_intensity": null, "raman_active": true, "kinetic_energy": "F 93%"}, {"frequency_cm-1": 298, "symmetry": "Ag", "relative_intensity": null, "raman_active": true, "kinetic_energy": "F 100%"}, {"frequency_cm-1": 311, "symmetry": "Bg", "relative_intensity": null, "raman_active": true, "kinetic_energy": "F 93%"}, {"frequency_cm-1": 314, "symmetry": "Bu (⊥ b)", "relative_intensity": 27, "raman_active": false, "kinetic_energy": "F 62%, Ni 35%"}, {"frequency_cm-1": 333, "symmetry": "Au (∥ b)", "relative_intensity": 4, "raman_active": false, "kinetic_energy": "F 65%, Ni 28%", "motion": "stretches Ni–F"}, {"frequency_cm-1": 371, "symmetry": "Bu (⊥ b)", "relative_intensity": 46, "raman_active": false, "kinetic_energy": "F 76%", "motion": "stretches Ni–F and Cu–F"}, {"frequency_cm-1": 414, "symmetry": "Au (∥ b)", "relative_intensity": 72, "raman_active": false, "kinetic_energy": "F 82%, Cu 17%", "motion": "stretches Cu–F"}, {"frequency_cm-1": 449, "symmetry": "Ag", "relative_intensity": null, "raman_active": true, "kinetic_energy": "F 84%, Cu 16%", "motion": "stretches Cu–F"}, {"frequency_cm-1": 455, "symmetry": "Bg", "relative_intensity": null, "raman_active": true, "kinetic_energy": "F 77%, Cu 23%", "motion": "stretches Cu–F"}, {"frequency_cm-1": 464, "symmetry": "Bu (⊥ b)", "relative_intensity": 100, "raman_active": false, "kinetic_energy": "F 75%, Cu 22%", "motion": "stretches Cu–F"}, {"frequency_cm-1": 489, "symmetry": "Au (∥ b)", "relative_intensity": 76, "raman_active": false, "kinetic_energy": "F 88%", "motion": "stretches Cu–F"}, {"frequency_cm-1": 532, "symmetry": "Ag", "relative_intensity": null, "raman_active": true, "kinetic_energy": "F 93%", "motion": "stretches Cu–F and Ni–F"}]}, "structure": {"cell": {"a": 5.392, "b": 8.397, "c": 4.469, "beta": 94.75}, "sites": [["Cu", "4g", 0, 0.3273, 0], ["Ni", "2c", 0, 0, 0.5], ["F", "4i", 0.3393, 0, 0.7641], ["F", "8j", 0.147, 0.1663, 0.2514]], "relaxed_in": "r²SCAN+U (U = 2.4 eV on Ni)", "starting_structure": "a calculated one from the Alexandria database"}, "ground_state": {"method": "r²SCAN+U", "program": "dft", "energy_above_hull_meV_per_atom": 46, "magnetic_order": "ferrimagnetic"}, "notes_on_the_results": {"notes": ["The Born charges, as means over directions and each element's atoms, are 2.07 for Cu, 2.30 for Ni and −1.07 for F. A line's dipole needn't follow from the mean Born charges, since their principal values run from −1.62 to −0.54 for F.", "The remaining notes are on the crystal's structure and ground state.", "The crystal's relaxation began in space group P-31m with 9 atoms in the primitive cell, and didn't keep that symmetry.", "The crystal has moments on Cu, which has no U, and in our tests on such compounds the gap in r²SCAN+U was typically a third of HSE06's."]}, "run_times": {"this_property": ["r²SCAN+U finite-difference Γ-point phonons with their ground state (9 atoms, 240 k-points, spin-polarised): 4.8 min on 16 vCPUs (Intel Xeon).", "r²SCAN+U single point with Berry-phase polarisation, 16 runs (9 atoms, 576 k-points, spin-polarised): 19 to 99 s each on 16 vCPUs, summing to 12 min.", "HSE06 single point (9 atoms, 80 k-points, spin-polarised): 20 s on 16 vCPUs (Intel Xeon).", "HSE06 DFPT permittivity and Born charges with their ground state (9 atoms, 80 k-points, further k-points of its own for the field's response, spin-polarised): 8.5 min on 16 vCPUs (Intel Xeon).", "Together these used 6.9 vCPU-hours."]}}